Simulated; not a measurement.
{"formula": "Rb2BeTe2", "space_group": "Ibam", "property": "relaxed structure and formation energy", "method": {"name": "r²SCAN+rVV10", "program": "dft"}, "notes": ["A learned potential took the relaxation's first steps, and DFT finished it. No distortion of lower symmetry was looked for, except any that an order of spins or orbitals brings, so the crystal may be unstable against one.", "The values with spin–orbit coupling rest on a further run, with no atom moved. All the others leave it out.", "The hull is built from a list of measured and predicted phases of these elements, in the same method. Most of those were relaxed by a learned potential and then loosely by DFT, which in a few left the potential's cell as it was.", "The formation energy is relative to bcc Rb, hcp Be and trigonal Te.", "Our list of phases has no other structure of this formula, so none was compared.", "The gap in r²SCAN+rVV10 is typically 20 to 30% too narrow, by our tests.", "With spin–orbit coupling a gap in r²SCAN+rVV10 is usually too narrow, so it needn't be nearer the real one than the gap without."], "structure": {"cell": {"a": 7.391, "b": 14.279, "c": 6.708}, "sites": [["Rb", "8j", 0.1736, 0.3561, 0], ["Be", "4a", 0, 0, 0.25], ["Te", "8j", 0.1727, 0.0969, 0]], "relaxed_in": "r²SCAN+rVV10", "before_relaxation": {"source": "a calculated one, made by putting other elements into a structure from the Materials Project or the Crystallography Open Database and relaxing it with the learned potential PET-OMat", "space_group": "Ibam", "cell": {"a": 7.514, "b": 14.489, "c": 6.831}, "sites": [["Rb", "8j", 0.1777, 0.3563, 0], ["Be", "4a", 0, 0, 0.25], ["Te", "8j", 0.1698, 0.0953, 0]]}}, "values": {"formation_energy_eV_per_atom": -0.966, "energy_above_hull_meV_per_atom": 0, "cohesive_energy_eV_per_atom": 3.08, "band_gap_eV": 2.83, "gap_is_direct": false, "least_direct_gap_eV": 2.94, "density_g_per_cm3": 4.08, "volume_Å3_per_atom": 35.4, "magnetic_order": "none", "formation_energy_with_spin_orbit_eV_per_atom": -0.959, "band_gap_with_spin_orbit_eV": 2.72, "least_direct_gap_with_spin_orbit_eV": 2.86, "dimensions_of_bonding": 3, "is_polar": false, "nearest_neighbours_Å": {"Be–Te": 2.52, "Rb–Be": 3.59}, "neighbours": {"Rb": "2 Be at 3.59 Å, 6 Te at 3.60 to 3.76 Å and 2 Rb at 4.22 Å", "Be": "4 Te at 2.52 Å, 2 Be at 3.35 Å and 4 Rb at 3.59 Å [BeTe₄ tetrahedron, angles 97 to 119°]", "Te": "2 Be at 2.52 Å (83° apart) and 6 Rb at 3.60 to 3.76 Å"}, "lowest_mixture_of_other_formulas": [{"formula": "Rb2Te", "space_group": "Pnma", "share_of_atoms": 0.6, "formation_energy_eV_per_atom": -1.198, "structure_is_from": "the Materials Project"}, {"formula": "BeTe", "space_group": "F-43m", "share_of_atoms": 0.4, "formation_energy_eV_per_atom": -0.461, "structure_is_from": "the Materials Project"}], "energy_above_that_mixture_meV_per_atom": -63}, "notes_on_the_results": {"notes": ["Through its 4 Te, Be shares edges with 2 Be. That count leaves out Rb.", "The relaxed crystal is itself among the listed phases, one from Alexandria.", "No moments survive from a start with parallel spins.", "The band gap is indirect, from the zone-boundary point k = (0, 1, 0) to a point near k = (0, 1, 0.38). The least direct gap lies at a point near k = (0, 1, 0.38). Here k is in the reciprocal axes of the conventional cell."], "on_the_method": {"known_error": "On compounds with a large volume per atom in our tests, it missed measured formation enthalpies by 0.06 eV per atom and volumes by 1.7% on average. Its competing phases and elements may have used any of our builds. Put on one zero, their energies agreed within 0.13 meV per atom in nine of ten, but about one magnetic run in fifty ended in another state."}}, "run_times": {"relaxation_and_ground_state": ["r²SCAN+rVV10 single point, 2 runs (10 atoms): 5 s (16 k-points) and 14 s (32 k-points, spin-polarised) on 4 vCPUs (AMD EPYC).", "r²SCAN+rVV10 relaxation (10 atoms, 32 k-points, 5 steps): 18 s on 4 vCPUs (AMD EPYC).", "r²SCAN+rVV10 relaxation (10 atoms, 120 k-points, 2 steps): 6 s on 16 vCPUs (AMD EPYC).", "r²SCAN+rVV10 single point with band energies, 2 runs (10 atoms, 32 k-points): 6 s (bands at 38 k-points) and 7 s (bands at 61 k-points) on 16 vCPUs (AMD EPYC).", "r²SCAN+rVV10 single point with band energies (10 atoms, 32 k-points, bands at 11 k-points): 11 s on 4 vCPUs (AMD EPYC).", "r²SCAN+rVV10+SOC single point with band energies, 2 runs (10 atoms, 16 k-points): 7 s (bands at 11 k-points) and 13 s (with a search for the band edges over many further k-points) on 16 vCPUs (AMD EPYC).", "Together these used 14 vCPU-minutes."]}}